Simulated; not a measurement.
{"formula": "Gd2YCuAl3Si2", "space_group": "Amm2", "property": "orbital make-up of the electronic states", "method": {"name": "r²SCAN, with Löwdin's projections of the states", "program": "our DFT code", "known_error": "In our tests on 61 crystals, our DFT code and VASP agreed within 0.05 eV on a centre and 1 point on a share nine times in ten, but another choice of orbitals often changes a share by 10 to 60% of itself, and typically moves a centre by 0.1 eV, or by 0.3 for an early metal's d and 0.7 for a metal's p."}, "notes": ["Our DFT code projects the states on free atoms' orbitals, made orthogonal by Löwdin's method, and our own script averages over energy, so counts and shares are approximate.", "A shell's centre is the mean energy of the middle 80% of its filled states, over all its element's atoms, and its marks are the means around their 10% and 90% points. Its count includes its share of the bonds, so a formally empty shell has one too.", "r²SCAN puts Gd's filled 4f states about 3 eV too high, and its empty ones too low.", "Energies are from the Fermi level, and states are counted down to −12 eV, or −17 for Gd 5d, Y 4d, Al 3p and Si 3p. A shell may have gaps between its marks, so its centre is a mean and needn't be a level. Weight in a distant band can pull a mark far out, and the centre too.", "Densities of states are of both spins, and are converged to about 5%, except beside narrow peaks and in dips. Those at the Fermi level are averaged over about 0.1 eV, so beside a steep edge they take in its tail.", "The rest of the states lies in shells that aren't named, such as most elements' outer s, or in no orbital, as between the atoms. Most metals' empty p shells aren't projected on, so their neighbours' counts and shares take in part of that weight.", "The d shells of Gd and Y are wide enough to take in part of the neighbours' states, so their weight in the filled states and at the Fermi level can be too high.", "These states are calculated without spin–orbit coupling, which would split Gd 4f.", "The remaining notes are on the crystal's structure and ground state.", "r²SCAN can choose the wrong magnetic order in a metal."], "values": {"filled_shells": {"Gd 5d": {"electrons_per_atom": 2.4, "centre_eV": -2.58, "lower_mark_eV": -6.9, "upper_mark_eV": -0.4}, "Gd 4f": {"electrons_per_atom": 7.0, "centre_eV": -5.14, "lower_mark_eV": -5.2, "upper_mark_eV": -5.1}, "Y 4d": {"electrons_per_atom": 2.2, "centre_eV": -2.53, "lower_mark_eV": -6.8, "upper_mark_eV": -0.4}, "Cu 3d": {"electrons_per_atom": 9.7, "centre_eV": -3.82, "lower_mark_eV": -4.4, "upper_mark_eV": -3.1}, "Al 3p": {"electrons_per_atom": 2.2, "centre_eV": -3.36, "lower_mark_eV": -7.7, "upper_mark_eV": -0.9}, "Si 3p": {"electrons_per_atom": 2.9, "centre_eV": -2.85, "lower_mark_eV": -5.5, "upper_mark_eV": -1.2}}, "states_at_the_fermi_level_per_eV_per_atom": 0.41, "mean_states_per_eV_per_atom_in_ranges_from_the_fermi_level": {"−1.5 to 0 eV": 0.37, "−0.3 to 0 eV": 0.43, "0 to 0.3 eV": 0.37, "0 to 1.5 eV": 0.48}, "shares_at_the_fermi_level_percent": {"Gd 5d": 32, "Al 3p": 19, "Y 4d": 16, "Si 3p": 15, "Cu 3d": 4, "Gd 4f": 2, "the rest": 12}, "states_at_the_fermi_level_per_eV_per_atom_of_its_element": {"Gd 5d": 0.59, "Gd 4f": 0.037, "Y 4d": 0.58, "Cu 3d": 0.16, "Al 3p": 0.23, "Si 3p": 0.28}}, "structure": {"cell": {"a": 4.195, "b": 11.995, "c": 6.936}, "sites": [["Gd", "4d", 0, 0.2032, 0], ["Y", "2a", 0, 0, 0.3907], ["Cu", "2a", 0, 0, 0.7942], ["Al", "2b", 0.5, 0, 0.0322], ["Al", "4e", 0.5, 0.1175, 0.6789], ["Si", "4e", 0.5, 0.1656, 0.297]], "relaxed_in": "r²SCAN", "starting_structure": "a calculated one from the Open Quantum Materials Database"}, "ground_state": {"method": "r²SCAN", "program": "our DFT code", "energy_above_hull_meV_per_atom": 22, "magnetic_order": "antiferromagnetic"}, "notes_on_the_results": {"notes": ["Within 1.5 eV of the Fermi level the density of states, per eV and atom and averaged over about 0.1 eV, is highest (0.85) at +1.30 eV. Within 1.5 eV of the Fermi level it is lowest (0.18) at −0.95 eV."]}, "run_times": {"this_property": ["Our DFT code, r²SCAN single point with density of states (18 atoms, 7×7×7 k-mesh, 12×12×12 k-mesh for the density of states, spin-polarised): 5.4 min on 16 vCPUs (Intel Xeon)."]}}